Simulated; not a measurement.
{"formula": "TaMoO4", "space_group": "Cmmm", "property": "refractive index and optical absorption", "method": {"name": "r²SCAN+U by independent particles, moved to HSE06's gap, without excitons, local fields, phonons or spin–orbit coupling", "program": "dft", "known_error": "We have no test on magnets, and in our tests on 54 other crystals with direct gaps over 1.2 eV, it missed the refractive index measured below the gap by 3% on average."}, "notes": ["In a magnet one shift for all transitions is crude, and those within an ion's own shell, which colour many such crystals, are missing.", "Spin–orbit coupling, which is left out, may change the gap and this spectrum.", "The onsets share the error of HSE06's gap. In our one test on a magnet of a 4d or 5d metal HSE06's gap was about 2 eV wider than the measured one, and in 44 magnetic insulators of 3d metals it missed by 0.7 eV on average.", "The remaining notes are on the crystal's structure and ground state.", "The gap in r²SCAN+U may be too narrow, but a U on Mo or W can also open a gap in a crystal that is really a metal.", "r²SCAN+U can choose the wrong magnetic order, or give one to a crystal that really has none."], "caution": "Some of these results are doubtful; see the notes after them.", "values": {"refractive_index_at_long_wavelengths": 2.37, "electronic_permittivity": 5.61, "refractive_index_at_589_nm": 2.54, "refractive_index_at_589_nm_by_polarisation": {"along a": 2.75, "along b": 2.3, "along c": 2.56}, "birefringence_at_long_wavelengths": 0.322, "birefringence_at_589_nm": 0.449, "abbe_number": null, "onset_of_direct_absorption_at_1_per_μm_eV": 2.37, "onset_above_band_gap_eV": 0.98, "onset_of_direct_absorption_at_10_per_μm_eV": 3.1, "direct_absorption_at_589_nm_per_μm": 0.18, "efficiency_of_an_ideal_solar_cell_0.5_μm_thick_by_direct_absorption_percent": 8.1}, "structure": {"cell": {"a": 6.749, "b": 6.831, "c": 3.122}, "sites": [["Ta", "2a", 0, 0, 0], ["Mo", "2c", 0.5, 0, 0.5], ["O", "4g", 0.2895, 0, 0], ["O", "4j", 0, 0.1863, 0.5]], "relaxed_in": "r²SCAN+U (U = 2.7 eV on Mo)", "starting_structure": "a calculated one from the Alexandria database"}, "ground_state": {"method": "r²SCAN+U", "program": "dft", "energy_above_hull_meV_per_atom": 30, "magnetic_order": "antiferromagnetic"}, "notes_on_the_results": {"notes": ["Every transition is moved up by 0.10 eV, which makes the least direct gap 1.57 eV, as in HSE06. The band gap in HSE06 is 1.39 eV, and without phonons nothing is absorbed between the two.", "The transition across r²SCAN+U's least direct gap is forbidden or nearly so: its Kane energy 2|p|²/m is under 0.01 eV. The first transition at that point whose mean Kane energy is 1 eV or more lies 1.73 eV higher.", "Direct absorption that is under 1 per μm, but can still matter in a thick piece, begins at the least direct gap of 1.57 eV.", "Some polarisation reaches 1 per μm at 2.25 eV, and at 2.88 eV all of them do, a spread of 0.63 eV. By axis, it is first reached at 2.44 eV along a, 2.88 eV along b and 2.25 eV along c.", "Light of 589 nm lies above the direct gap, so the index there is the real part of a complex one, which we haven't tested and which can change fast with the wavelength. The mean index rises by 0.1426 from 656 to 486 nm, for an Abbe number of 10.8, which doesn't count, since the crystal absorbs at or near those wavelengths.", "Sunlight (AM1.5G) offers 33.3 mA/cm² above the band gap of 1.39 eV, of which a film 500 nm thick on a mirror, with no reflection at its front, absorbs 8.3. With only the radiative loss of a perfect absorber with that gap, a film's efficiency would be 8.1%.", "HSE06 can hold up moments and open a false gap in a compound of a 4d or 5d metal that is really a metal, as many ruthenates and molybdates are.", "The remaining notes are on the crystal's structure and ground state.", "The crystal lies 30 meV per atom above another structure of this formula, one from our own calculations in space group P-42_1m.", "A U works against bonds between atoms of Mo or W, and favours moments in their place: in our tests with r²SCAN, it removed the pairs of MoO₂'s measured structure, and took the real La₂Mo₂O₇ from 9 to 67 meV per atom above the hull. Here such atoms have moments and lie near enough to bond, so those moments, the structure and any gap may be false, and the crystal may seem more stable than it is."]}, "run_times": {"this_property": ["HSE06 single point with band energies (12 atoms, 54 k-points, bands at 7 k-points, spin-polarised): 91 s on 16 vCPUs (Intel Xeon).", "PBEsol+U single point (12 atoms, 3×3×3 k-mesh, spin-polarised): 2 s on 4 vCPUs (AMD EPYC).", "HSE06 single point (12 atoms, 54 k-points, spin-polarised): 39 s on 16 vCPUs (AMD EPYC).", "r²SCAN+U single point with independent-particle optics, 2 runs (12 atoms, 256 k-points, spin-polarised): 41 s (1 k-point for the optics, 36 empty bands) and 11 min (54 empty bands) on 4 vCPUs.", "Together these used 80 vCPU-minutes."]}}